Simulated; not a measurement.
{"formula": "Bi2Se3", "space_group": "R-3m", "property": "the elastic constants, and the bulk, shear and Young's moduli", "method": {"name": "small strains, starting from the crystal as relaxed in revPBE", "program": "our DFT code", "run_in": "revPBE", "as_run": ["Our DFT code strained the relaxed crystal, in revPBE."], "by_quantity": ["elastic constant C₁₁, elastic constant C₁₂, elastic constant C₁₃, elastic constant C₃₃, elastic constant C₄₄, elastic constant C₆₆: revPBE; from a calculation that gave no moduli"], "in_general": "The cell is strained slightly along each independent direction, its atoms are relaxed, and the elastic constants are read from the stresses, in the ground state's own method and magnetic order. The moduli are Hill's means for a dense polycrystal at 0 K. They say how a perfect crystal gives at first, and nothing of when it yields or breaks. Our DFT code, VASP or ABINIT gives the forces and stresses, and our own scripts fit the constants to them. Outside our DFT code they also relax the atoms, and they correct VASP's stress for its cutoff."}, "notes": ["Our DFT code strained the relaxed crystal, in revPBE."], "caution": "Some of these results are doubtful; see the notes after them.", "values": {"bulk_modulus_in_GPa": null, "shear_modulus_in_GPa": null, "Young's_modulus_in_GPa": null}, "structure": {"cell": {"a": 4.22, "c": 38.822}, "sites": [["Bi", "6c", 0, 0, 0.384], ["Se", "3a", 0, 0, 0], ["Se", "6c", 0, 0, 0.2425]], "relaxed_in": "revPBE", "starting_structure": "a measured one from the Crystallography Open Database"}, "notes_on_the_results": {"notes": ["Elastic constants in GPa (atoms relaxed under strains of about 1%, x along a and y in the plane of a and b): C₁₁ = 49.2, C₁₂ = 11.9, C₁₃ = 0.0, C₃₃ = 0.3, C₄₄ = 0.1, C₁₄ = −0.2.", "Hill's mean would give a bulk modulus of 6.9 GPa and a shear modulus of 4.9 GPa. Those may be far off, and don't count as results, since the strain ε₃ costs too little to tell whether the crystal is mechanically stable."], "on_the_method": {"caveats": ["Its layers, chains or molecules are all but unbound in this functional, so its volume probably depends on where the relaxation stopped."]}}, "run_times": {"this_calculation": ["Our DFT code, revPBE relaxation in a fixed cell for the elastic constants, 4 runs (5 atoms, 338 k-points): from 15 s to 35 s (both of those: 4 steps) on 16 vCPUs (Intel Xeon), summing to 2.0 min.", "Our DFT code, revPBE relaxation in a fixed cell for the elastic constants (5 atoms, 338 k-points, 1 step): 6 s on 4 vCPUs (Intel Xeon).", "Our DFT code, revPBE single point for the elastic constants (5 atoms, 338 k-points): 5 s on 4 vCPUs (Intel Xeon).", "Together these used 33 vCPU-minutes."]}}